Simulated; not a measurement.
{"formula": "GeO2", "space_group": "P4_12_12", "property": "relaxed structure and formation energy", "method": {"name": "r²SCAN", "program": "dft", "known_error": "On oxides and halides in our tests, it missed measured formation enthalpies by 0.07 eV per atom and volumes by 1% on average. Its competing phases and elements may have used one too. Put on one zero, their energies agreed within 0.13 meV per atom in nine of ten, but about one magnetic run in fifty ended in another state."}, "notes": ["A learned potential took the relaxation's first steps, and DFT finished it. No distortion of lower symmetry was looked for, except any that an order of spins or orbitals brings, so the crystal may be unstable against one.", "The hull is built from a list of measured and predicted phases of these elements, in the same method. Most of those were relaxed by a learned potential and then loosely by DFT, which in a few left the potential's cell as it was.", "The formation energy is relative to diamond Ge and O₂ molecules.", "The gap in r²SCAN is typically 20 to 30% too narrow, by our tests."], "values": {"formation_energy_eV_per_atom": -1.746, "energy_above_hull_meV_per_atom": 72, "cohesive_energy_eV_per_atom": 4.93, "band_gap_eV": 4.2, "gap_is_direct": true, "least_direct_gap_eV": 4.2, "density_g_per_cm3": 3.94, "volume_Å3_per_atom": 14.69, "magnetic_order": "none", "dimensions_of_bonding": 3, "is_polar": false, "nearest_neighbours_Å": {"Ge–O": 1.74}, "neighbours": {"Ge": "4 O (2 at 1.74 and 2 at 1.75 Å) [GeO₄ tetrahedron, angles 105 to 117°]", "O": "2 Ge at 1.74 and 1.75 Å (129° apart)"}, "shortest_distances_of_other_pairs_Å": {"Ge–Ge": 3.15}, "lowest_mixture_of_other_formulas": [{"formula": "Ge7O16", "space_group": "P-43m", "share_of_atoms": 0.697, "formation_energy_eV_per_atom": -1.255, "structure_is_from": "the Materials Project"}, {"formula": "Ge2O3", "space_group": "R-3", "share_of_atoms": 0.303, "formation_energy_eV_per_atom": -1.557, "structure_is_from": "OQMD"}], "energy_above_that_mixture_meV_per_atom": -400}, "measured": ["Measured on GeO2 (rutile, P42/mnm): band gap 4.68 eV.", "Measured on GeO2 (rutile, P42/mnm): band gap 4.68 eV (10 K, optical absorption).", "Measured on GeO2 (rutile, P42/mnm): band gap 4.6 eV (single crystal, spectroscopic ellipsometry).", "Measured on GeO2 (rutile, P42/mnm): cohesive energy 340.9 kcal/mol.", "Measured on GeO2 (rutile, P42/mnm): cohesive energy 340.9 kcal/mol, or 4.928 eV per atom.", "Measured on GeO2 (phase not stated): density 4.228 g/cm³ (298 K).", "Measured on GeO2 (phase not stated): density 4.25 g/cm³.", "Measured on GeO2 (phase not stated): formation enthalpy -580 kJ/mol (298 K).", "Measured on GeO2 (amorphous): formation enthalpy -128.4 kcal/mol (298 K).", "Measured on GeO2 (phase not stated): formation enthalpy -538 kJ/mol (298 K).", "Measured on GeO2 (P42/mnm): volume 9.26 Å³/atom (diffraction)."], "structure": {"cell": {"a": 4.98, "c": 7.11}, "sites": [["Ge", "4a", 0.1742, 0.1742, 0], ["O", "8b", 0.1671, 0.7742, 0.4573]], "relaxed_in": "r²SCAN", "before_relaxation": {"source": "a calculated one from the Materials Project", "space_group": "P4_12_12", "cell": {"a": 4.982, "c": 7.106}, "sites": [["Ge", "4a", 0.1732, 0.1732, 0], ["O", "8b", 0.1684, 0.7744, 0.4576]]}}, "notes_on_the_results": {"notes": ["Through its 4 O, Ge shares corners with 4 Ge (Ge–O–Ge 129°).", "The crystal lies 72 meV per atom above another structure of this formula, one from the Materials Project in space group P4_2/mnm. That structure has a formation energy of −1.818 eV per atom and 9.3 Å³ per atom, and is listed with 6 atoms in its primitive cell. On its own mesh of k-points, that structure's gap is 2.5 eV in r²SCAN.", "No moments survive from a start with parallel spins.", "The band gap is direct, at Γ."]}, "run_times": {"relaxation_and_ground_state": ["r²SCAN single point, 2 runs (12 atoms): 13 s (216 k-points) and 14 s (64 k-points, spin-polarised) on 4 vCPUs (AMD EPYC).", "r²SCAN relaxation (12 atoms, 64 k-points, 5 steps): 13 s on 4 vCPUs (AMD EPYC).", "r²SCAN single point with band energies, 2 runs (12 atoms, 64 k-points): 8 s (bands at 3 k-points) and 14 s (bands at 58 k-points) on 4 vCPUs (AMD EPYC).", "Together these used 4.1 vCPU-minutes."]}}